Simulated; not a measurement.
{"formula": "La2PtZn", "space_group": "Amm2", "property": "orbital make-up of the electronic states", "method": {"name": "r²SCAN, with Löwdin's projections of the states", "program": "our DFT code", "known_error": "In our tests on 61 crystals, our DFT code and VASP agreed within 0.05 eV on a centre and 1 point on a share nine times in ten, but another choice of orbitals often changes a share by 10 to 60% of itself, and typically moves a centre by 0.1 eV, or by 0.3 for an early metal's d and 0.7 for a metal's p."}, "notes": ["Our DFT code projects the states on free atoms' orbitals, made orthogonal by Löwdin's method, and our own script averages over energy, so counts and shares are approximate.", "A shell's centre is the mean energy of the middle 80% of its filled states, over all its element's atoms, and its marks are the means around their 10% and 90% points. Its count includes its share of the bonds, so a formally empty shell has one too.", "In our tests against measurement (in arXiv:1505.05245 and arXiv:2007.11150), r²SCAN put the d states of Zn and Cd 1.6 to 3.2 eV too high.", "Energies are from the Fermi level, and states are counted down to −12 eV, or −17 for La 5d and Zn 3d. A shell may have gaps between its marks, so its centre is a mean and needn't be a level. Weight in a distant band can pull a mark far out, and the centre too.", "Densities of states are of both spins, and are converged to about 5%, except beside narrow peaks and in dips. Those at the Fermi level are averaged over about 0.1 eV, so beside a steep edge they take in its tail.", "The rest of the states lies in shells that aren't named, such as most elements' outer s, or in no orbital, as between the atoms. Most metals' empty p shells aren't projected on, so their neighbours' counts and shares take in part of that weight.", "The d shell of La is wide enough to take in part of the neighbours' states, so its weight in the filled states and at the Fermi level can be too high.", "The f shell of La is empty in the free atom, so its count is mixed in from other states, and its weight in the filled states and at the Fermi level depends much on the projection.", "These states are calculated without spin–orbit coupling, which would split Pt 5d."], "structure": {"cell": {"a": 4.56, "b": 4.046, "c": 11.424}, "sites": [["La", "2a", 0, 0, 0], ["La", "2b", 0.5, 0, 0.2722], ["Pt", "2a", 0, 0, 0.7046], ["Zn", "2b", 0.5, 0, 0.5623]], "relaxed_in": "r²SCAN", "starting_structure": "a calculated one from the Alexandria database"}, "values": {"filled_shells": {"La 5d": {"electrons_per_atom": 2.3, "centre_eV": -1.93, "lower_mark_eV": -4.7, "upper_mark_eV": -0.2}, "La 4f": {"electrons_per_atom": 0.2, "centre_eV": -1.81, "lower_mark_eV": -4.2, "upper_mark_eV": -0.2}, "Pt 5d": {"electrons_per_atom": 9.0, "centre_eV": -3.35, "lower_mark_eV": -4.0, "upper_mark_eV": -2.6}, "Zn 3d": {"electrons_per_atom": 9.9, "centre_eV": -7.44, "lower_mark_eV": -7.5, "upper_mark_eV": -7.4}}, "states_at_the_fermi_level_per_eV_per_atom": 0.77, "mean_states_per_eV_per_atom_in_ranges_from_the_fermi_level": {"−1.5 to 0 eV": 0.64, "−0.3 to 0 eV": 0.79, "0 to 0.3 eV": 1.03, "0 to 1.5 eV": 1.14}, "shares_at_the_fermi_level_percent": {"La 5d": 68, "La 4f": 7, "Pt 5d": 4, "the rest": 20}, "states_at_the_fermi_level_per_eV_per_atom_of_its_element": {"La 5d": 1.05, "La 4f": 0.11, "Pt 5d": 0.12, "Zn 3d": 0.01}}, "ground_state": {"method": "r²SCAN", "program": "our DFT code", "energy_above_hull_meV_per_atom": 37, "magnetic_order": "none"}, "notes_on_the_results": {"notes": ["Within 1.5 eV of the Fermi level the density of states, per eV and atom and averaged over about 0.1 eV, is highest (1.42) at +1.10 eV. Within 1.5 eV of the Fermi level it is lowest (0.23) at the lower end of that range.", "The remaining notes are on the crystal's structure and ground state.", "The crystal's relaxation began in space group Pm with 4 atoms in the primitive cell, and ended within 0.03 Å of the higher symmetry of space group Amm2.", "Another structure of this formula, one from Alexandria in space group P2_1/m, lies 13 meV per atom below the crystal."]}, "run_times": {"this_property": ["Our DFT code, r²SCAN single point with density of states (4 atoms, 432 k-points, 3,060-point k-mesh for the density of states): 47 s on 16 vCPUs (Intel Xeon)."]}}